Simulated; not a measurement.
{"formula": "Co3Ga2Al2", "space_group": "R-3m", "property": "electric field gradients and quadrupole couplings", "method": {"name": "r²SCAN", "program": "dft", "known_error": "In our tests on 74 crystals, none a known magnet or with a U, 83 quadrupole couplings lay typically 10% from the measured ones, but small ones can be far off, and in four salts with nearly degenerate d orbitals Fe's Mössbauer splittings were mostly 1.6 to 3 times too large."}, "notes": ["The gradients are for atoms at rest. Vzz is the tensor's principal value of largest size. A coupling is the size of eQVzz/h, for the isotope's tabulated quadrupole moment Q (Stone, IAEA, INDC(NDS)-0833, 2021). A site's number counts its element's sites in the structure's order.", "The gradients are those of the magnetic state, whose order, uneven filling of the orbitals or slight distortion can give a site a gradient or an asymmetry that the structure's symmetry forbids. Where it makes a site's atoms differ, the largest is given. An NQR line leaves out the hyperfine field of that order, which would split it.", "The remaining notes are on the crystal's structure and ground state.", "r²SCAN puts the magnetic metals Cr, Fe and Co too low in energy beside many of their compounds, so one that has been made can seem unstable, most of all where that element is among its competing phases.", "r²SCAN can give a metal moments that are too large, or that the real one lacks, and can choose the wrong order."], "caution": "Some of these results are doubtful; see the notes after them.", "structure": {"cell": {"a": 4.015, "c": 19.388}, "sites": [["Co", "3a", 0, 0, 0], ["Co", "6c", 0, 0, 0.2519], ["Ga", "6c", 0, 0, 0.127], ["Al", "6c", 0, 0, 0.3763]], "relaxed_in": "r²SCAN", "starting_structure": "a calculated one from the Alexandria database"}, "values": {"sites": {"Co1": {"Vzz_1e21_V_per_m2": 2.17, "asymmetry": 0.24, "isotope": "59Co", "quadrupole_coupling_size_MHz": 22.0, "highest_NQR_line_MHz": 4.69}, "Co2": {"Vzz_1e21_V_per_m2": 0.89, "asymmetry": 0.74, "isotope": "59Co", "quadrupole_coupling_size_MHz": 8.99, "highest_NQR_line_MHz": 1.81}, "Ga": {"Vzz_1e21_V_per_m2": -5.37, "asymmetry": 0.17, "isotope": "69Ga", "quadrupole_coupling_size_MHz": 22.2, "highest_NQR_line_MHz": 11.1}, "Al": {"Vzz_1e21_V_per_m2": 1.66, "asymmetry": 0.01, "Vzz_axis": "along c (towards a neighbouring Co)", "isotope": "27Al", "quadrupole_coupling_size_MHz": 5.9, "highest_NQR_line_MHz": 1.77}}}, "ground_state": {"method": "r²SCAN", "program": "dft", "energy_above_hull_meV_per_atom": 92, "magnetic_order": "antiferromagnetic"}, "notes_on_the_results": {"notes": ["By Löwdin's projections, Al's p orbital along the axis of Vzz holds 0.69 electrons, and the two across it 0.80 each on average. These counts move charge from anions to cations, so they compare only between sites with like neighbours, and to about 0.03 electron. In our tests an imbalance of under 0.2 electron followed the gradient poorly.", "At Co1, Co2 and Ga, a coarser mesh of k-points may change the gradient by up to a quarter, or by 0.04 × 10²¹ V/m² where it is small.", "The remaining notes are on the crystal's structure and ground state.", "In its magnetic order, a distortion strains the crystal by up to 0.6% and shifts atoms by up to 0.03 Å, which is averaged out in the structure that is given."]}, "run_times": {"this_property": ["r²SCAN single point with electric field gradients, 2 runs (14 atoms, spin-polarised): 77 s (490 k-points) and 1.9 min (1,008 k-points) on 16 vCPUs (AMD EPYC).", "r²SCAN single point (14 atoms, 648 k-points, spin-polarised): 1.7 min on 16 vCPUs (AMD EPYC).", "Together these used 79 vCPU-minutes."]}}